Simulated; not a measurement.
{"formula": "Sc2Fe3Ru", "space_group": "R-3m", "property": "electric field gradients and quadrupole couplings", "method": {"name": "r²SCAN", "program": "dft", "known_error": "In our tests on 74 crystals, none a known magnet or with a U, 83 quadrupole couplings lay typically 10% from the measured ones, but small ones can be far off, and in four salts with nearly degenerate d orbitals Fe's Mössbauer splittings were mostly 1.6 to 3 times too large."}, "notes": ["The gradients are for atoms at rest. Vzz is the tensor's principal value of largest size. A coupling is the size of eQVzz/h, for the isotope's tabulated quadrupole moment Q (Stone, IAEA, INDC(NDS)-0833, 2021).", "The gradients are those of the magnetic state, whose order, uneven filling of the orbitals or slight distortion can give a site a gradient or an asymmetry that the structure's symmetry forbids. Where it makes a site's atoms differ, the largest is given. An NQR line leaves out the hyperfine field of that order, which would split it.", "The remaining notes are on the crystal's structure and ground state.", "r²SCAN puts the magnetic metals Cr, Fe and Co too low in energy beside many of their compounds, so one that has been made can seem unstable, most of all where that element is among its competing phases.", "r²SCAN can give a metal moments that are too large, or that the real one lacks, and can choose the wrong order."], "caution": "Some of these results are doubtful; see the notes after them.", "values": {"sites": {"Sc": {"Vzz_1e21_V_per_m2": 0.29, "asymmetry": 0.0, "Vzz_axis": "along c (towards a neighbouring Sc)", "isotope": "45Sc", "quadrupole_coupling_size_MHz": 1.54, "highest_NQR_line_MHz": 0.33}, "Fe": {"Vzz_1e21_V_per_m2": -5.64, "asymmetry": 0.01}, "Ru": {"Vzz_1e21_V_per_m2": -6.36, "asymmetry": 0.0, "isotope": "101Ru", "quadrupole_coupling_size_MHz": 70.8, "highest_NQR_line_MHz": 21.2}}}, "structure": {"cell": {"a": 5.009, "c": 12.543}, "sites": [["Sc", "6c", 0, 0, 0.3748], ["Fe", "9d", 0.5, 0, 0.5], ["Ru", "3a", 0, 0, 0]], "relaxed_in": "r²SCAN", "starting_structure": "a calculated one from the Alexandria database"}, "ground_state": {"method": "r²SCAN", "program": "dft", "energy_above_hull_meV_per_atom": 1, "magnetic_order": "ferrimagnetic"}, "notes_on_the_results": {"notes": ["At Fe and Ru, a coarser mesh of k-points may change the gradient by up to a quarter, or by 0.04 × 10²¹ V/m² where it is small.", "The remaining notes are on the crystal's structure and ground state.", "Learned potentials relaxed some other structures of this formula and put them higher, and DFT didn't calculate them, so one may still be lower."]}, "run_times": {"this_property": ["r²SCAN single point with electric field gradients, 2 runs (6 atoms, spin-polarised): 28 s (13×13×13 k-mesh) and 53 s (16×16×16 k-mesh) on 16 vCPUs (AMD EPYC)."]}}